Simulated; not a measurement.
{"material": "amorphous Al₀.₈Zn₀.₂O₁.₄ on 4H-SiC", "family": "amorphous insulators on GaN and silicon carbide", "design": {"channel": "4H-SiC", "host": "Al", "guest": "Zn", "share": 0.2, "nitrogen": 0}, "what": "one cell of amorphous Al₀.₈Zn₀.₂O₁.₄", "formula": "Al44Zn11O77", "method": "Quenched from the melt with the learned potential PET-MAD, which also gave the vibrations, and relaxed with its cell in r²SCAN (our DFT code). The gap with vibrations is from one snapshot, so its difference from the gap at rest is noisy. A gap is at Γ. It passes over one filled level for every 20 anions, and up to as many empty ones that are spread over fewer than ten atoms. Our DFT code is version 0.2.0, and VASP is version 6.6.1, in our patched build r10. PET-MAD gives forces in two ways, as the gradient of its energy and by a quicker direct prediction, which needn't agree with it. This cell was quenched with the gradient, and the glasses in the method's own check against measurements with the direct forces. The optical permittivity is from r²SCAN in VASP.", "check_against_measurements": {"summary": "Barriers for holes were compared with 18 photoemission values from three groups, mostly of simple oxides on GaN. A change of insulator within one group's values was 0.63 eV off, against 1.03 eV for predicting no change, but among the metal oxides alone it was hardly better than predicting no change. Barriers for electrons failed the same check (1.6 eV off, no better than no change), and oxynitrides, the interface's own dipole and the other properties are unchecked.", "properties": {"barrier for holes": {"bar": "missed, with an error in a change of 0.63 eV, where 0.5 was allowed and predicting no change gives 1.03", "least_change_taken_as_resolved": "0.65 eV"}}, "failed": {"barrier for electrons": "an error in a change of 1.63 eV, against a bar of 0.50 and 1.60 for predicting no change"}}, "known_limit": "Against 12 measured cases on GaN and SiC, ten of this method's conduction edges were within about 0.8 eV, as often high as low. MgO's was about 3 eV too low, and that of an oxide of Al and Ti 1.5 eV too high. So a change in the barrier for electrons between insulators was no better than predicting none.", "caveats": ["By our own rule, a cell is partly crystallised if its cations' strongest Bragg peak is over half a perfect crystal's. Glassy ones have 0.15 to 0.4 of it, and some lie between.", "The hybrid's gaps of these glasses can miss those of real films by about 2 eV either way. Silica's is 9.9 eV against a measured 8.9 (Afanas'ev and Stesmans, 2000), and MgO's barriers on GaN are 2.3 eV for holes and 0.1 for electrons, against a measured 1.2 and 2.8 (Supardan and colleagues, 2019)."], "quench_ps": 14.4, "partly_crystallised": false, "density_g_cm3": 3.333, "optical_permittivity_zz": 2.822, "gap_ev": {"r2scan": 3.7, "hse06": 4.859, "dielectric_dependent_pbe0": 6.65, "dielectric_dependent_pbe0_with_vibrations": 6.393}, "cations": {"Al": {"anions_around": 4.295, "median_bond_angstrom": 1.788}, "Zn": {"anions_around": 4.091, "median_bond_angstrom": 2.028}}, "largest_force_left_ev_angstrom": 0.018, "structure_from_learned_potential": {"lattice_angstrom": [[11.633, 0.0, 0.0], [0.0, 11.633, 0.0], [0.0, 0.0, 11.633]], "sites_fractional": [["Al", 0.7545, 0.2269, 0.1671], ["Al", 0.6754, 0.7744, 0.8651], ["Al", 0.5088, 0.0558, 0.677], ["O", 0.1901, 0.1566, 0.2668], ["O", 0.632, 0.7055, 0.2397], ["Al", 0.1815, 0.8524, 0.8984], ["Al", 0.8457, 0.7359, 0.7001], ["Al", 0.2265, 0.806, 0.368], ["Zn", 0.9966, 0.1563, 0.2541], ["O", 0.2451, 0.0408, 0.492], ["O", 0.011, 0.5635, 0.9068], ["Al", 0.2106, 0.483, 0.6398], ["O", 0.442, 0.3211, 0.0224], ["O", 0.7385, 0.9186, 0.9228], ["O", 0.2438, 0.1901, 0.9452], ["O", 0.6386, 0.0412, 0.7604], ["O", 0.4265, 0.3201, 0.3753], ["O", 0.8744, 0.9514, 0.4492], ["Al", 0.5775, 0.5775, 0.4918], ["O", 0.8419, 0.6163, 0.6013], ["Al", 0.3435, 0.6606, 0.5812], ["O", 0.6281, 0.2328, 0.4449], ["Zn", 0.7169, 0.7906, 0.3623], ["O", 0.2241, 0.1946, 0.697], ["O", 0.7928, 0.5486, 0.23], ["Al", 0.1657, 0.5701, 0.3723], ["O", 0.6054, 0.2191, 0.1823], ["O", 0.6193, 0.7243, 0.4835], ["O", 0.8837, 0.7123, 0.1091], ["Zn", 0.1049, 0.4907, 0.0374], ["O", 0.2241, 0.6828, 0.2772], ["O", 0.6468, 0.2665, 0.708], ["O", 0.0256, 0.1865, 0.0875], ["Al", 0.3498, 0.0849, 0.9089], ["O", 0.0166, 0.065, 0.6089], ["O", 0.6139, 0.4037, 0.9052], ["Al", 0.9634, 0.8656, 0.3695], ["Al", 0.0761, 0.9218, 0.1075], ["O", 0.0172, 0.572, 0.3662], ["O", 0.224, 0.3172, 0.1187], ["Al", 0.2929, 0.9193, 0.5772], ["Al", 0.8389, 0.4404, 0.1272], ["O", 0.3116, 0.7939, 0.4966], ["O", 0.2707, 0.9185, 0.2802], ["Zn", 0.1445, 0.2914, 0.8066], ["Al", 0.4944, 0.7221, 0.9995], ["O", 0.1745, 0.9375, 0.6678], ["O", 0.5979, 0.9567, 0.5748], ["O", 0.8815, 0.7388, 0.3461], ["Al", 0.6456, 0.5593, 0.2461], ["Al", 0.5809, 0.8072, 0.6032], ["Al", 0.9775, 0.4506, 0.8097], ["O", 0.386, 0.7793, 0.093], ["Al", 0.898, 0.641, 0.9725], ["Zn", 0.2891, 0.5815, 0.8838], ["Al", 0.9249, 0.6185, 0.2455], ["O", 0.2393, 0.5789, 0.0525], ["Al", 0.7351, 0.9811, 0.6574], ["O", 0.2018, 0.5896, 0.5244], ["O", 0.9816, 0.4987, 0.1469], ["Al", 0.7722, 0.4858, 0.6294], ["O", 0.4404, 0.361, 0.7675], ["O", 0.6139, 0.1759, 0.9466], ["Al", 0.9081, 0.0855, 0.5047], ["O", 0.2681, 0.7458, 0.8325], ["O", 0.0828, 0.4377, 0.7006], ["Al", 0.4844, 0.1866, 0.4354], ["O", 0.0461, 0.9048, 0.8472], ["O", 0.4226, 0.0926, 0.3408], ["Al", 0.8947, 0.9476, 0.8916], ["Al", 0.7028, 0.0656, 0.8932], ["O", 0.8199, 0.3033, 0.0507], ["Al", 0.721, 0.5039, 0.8726], ["Al", 0.1625, 0.086, 0.615], ["O", 0.3995, 0.9466, 0.6799], ["O", 0.3219, 0.5652, 0.7063], ["O", 0.6221, 0.5087, 0.6166], ["Zn", 0.6005, 0.3404, 0.3101], ["O", 0.1883, 0.0172, 0.0832], ["O", 0.852, 0.1055, 0.9103], ["O", 0.5817, 0.4667, 0.1503], ["O", 0.4252, 0.5647, 0.4893], ["Al", 0.3905, 0.8334, 0.7906], ["O", 0.7989, 0.5261, 0.9987], ["O", 0.2463, 0.448, 0.3515], ["O", 0.0904, 0.8139, 0.4248], ["O", 0.8355, 0.1086, 0.1949], ["O", 0.616, 0.4947, 0.3761], ["O", 0.5133, 0.8126, 0.8755], ["Zn", 0.2762, 0.3067, 0.2738], ["Al", 0.5224, 0.4543, 0.0165], ["O", 0.455, 0.7396, 0.6618], ["O", 0.9412, 0.9384, 0.0388], ["Al", 0.2801, 0.0572, 0.3422], ["Al", 0.3661, 0.2612, 0.6767], ["Al", 0.1751, 0.1684, 0.0973], ["O", 0.642, 0.6195, 0.8175], ["O", 0.8044, 0.3623, 0.5478], ["O", 0.3053, 0.9445, 0.8857], ["Al", 0.5195, 0.1906, 0.0649], ["Al", 0.8613, 0.968, 0.1648], ["O", 0.9951, 0.3133, 0.8781], ["O", 0.4474, 0.1663, 0.5825], ["O", 0.8685, 0.9476, 0.7341], ["O", 0.1515, 0.8021, 0.0496], ["O", 0.7489, 0.886, 0.2088], ["Zn", 0.8629, 0.3295, 0.4018], ["O", 0.8281, 0.4611, 0.7713], ["Zn", 0.9739, 0.6732, 0.5019], ["Zn", 0.5058, 0.5237, 0.7461], ["O", 0.4537, 0.5782, 0.9631], ["Al", 0.3586, 0.4315, 0.4524], ["Al", 0.2538, 0.7058, 0.1231], ["O", 0.7935, 0.3403, 0.2577], ["O", 0.4381, 0.1469, 0.7981], ["Al", 0.2951, 0.3301, 0.988], ["O", 0.4219, 0.0772, 0.0477], ["O", 0.9557, 0.1924, 0.4082], ["Al", 0.732, 0.7566, 0.1354], ["O", 0.2242, 0.419, 0.8937], ["Al", 0.5593, 0.2768, 0.8262], ["Al", 0.7061, 0.2448, 0.5763], ["Al", 0.9251, 0.2223, 0.9768], ["O", 0.6466, 0.73, 0.0169], ["O", 0.2997, 0.3704, 0.5788], ["Al", 0.0189, 0.9187, 0.6895], ["O", 0.7044, 0.8094, 0.6984], ["O", 0.783, 0.113, 0.5842], ["O", 0.999, 0.9416, 0.2407], ["O", 0.8408, 0.7266, 0.8566], ["O", 0.9769, 0.7814, 0.6371], ["Zn", 0.3443, 0.9435, 0.1202]]}, "structure_after_r2scan": {"lattice_angstrom": [[11.576, -0.0, -0.098], [-0.0, 11.722, 0.119], [-0.098, 0.119, 11.525]], "sites_fractional": [["Al", 0.7538, 0.229, 0.1661], ["Al", 0.6759, 0.7729, 0.8656], ["Al", 0.504, 0.0541, 0.6766], ["O", 0.1983, 0.1595, 0.2596], ["O", 0.6321, 0.7048, 0.2398], ["Al", 0.1807, 0.8523, 0.8974], ["Al", 0.8437, 0.7334, 0.7006], ["Al", 0.2253, 0.807, 0.3654], ["Zn", 0.9919, 0.1571, 0.2505], ["O", 0.2453, 0.0407, 0.4886], ["O", 0.0151, 0.5583, 0.9144], ["Al", 0.2138, 0.4828, 0.6448], ["O", 0.4405, 0.3193, 0.0264], ["O", 0.7379, 0.918, 0.921], ["O", 0.2452, 0.1894, 0.9465], ["O", 0.6365, 0.0431, 0.7577], ["O", 0.4233, 0.3222, 0.3738], ["O", 0.8721, 0.9521, 0.4463], ["Al", 0.5778, 0.5788, 0.4934], ["O", 0.8399, 0.6161, 0.6026], ["Al", 0.3447, 0.6601, 0.5803], ["O", 0.6281, 0.24, 0.4457], ["Zn", 0.7139, 0.7926, 0.3621], ["O", 0.222, 0.1928, 0.6935], ["O", 0.7932, 0.5483, 0.2319], ["Al", 0.1645, 0.5716, 0.375], ["O", 0.6054, 0.2212, 0.1833], ["O", 0.6172, 0.7256, 0.4839], ["O", 0.8892, 0.7104, 0.112], ["Zn", 0.1087, 0.4802, 0.0525], ["O", 0.2215, 0.684, 0.2773], ["O", 0.6601, 0.2702, 0.7132], ["O", 0.0235, 0.184, 0.0861], ["Al", 0.348, 0.0825, 0.9088], ["O", 0.0153, 0.0643, 0.6056], ["O", 0.6166, 0.4042, 0.9115], ["Al", 0.9611, 0.866, 0.3693], ["Al", 0.0762, 0.9224, 0.107], ["O", 0.0156, 0.573, 0.3731], ["O", 0.2133, 0.3256, 0.1095], ["Al", 0.2899, 0.917, 0.5748], ["Al", 0.8415, 0.4397, 0.1315], ["O", 0.311, 0.7936, 0.4955], ["O", 0.2739, 0.9199, 0.2794], ["Zn", 0.1418, 0.2901, 0.7982], ["Al", 0.496, 0.7189, 0.002], ["O", 0.1724, 0.9358, 0.6649], ["O", 0.5946, 0.9568, 0.5728], ["O", 0.8796, 0.7392, 0.3479], ["Al", 0.6464, 0.56, 0.2491], ["Al", 0.5788, 0.8081, 0.6022], ["Al", 0.9805, 0.4519, 0.8127], ["O", 0.3865, 0.7753, 0.0934], ["Al", 0.9032, 0.6392, 0.9756], ["Zn", 0.2855, 0.5819, 0.8852], ["Al", 0.9252, 0.6182, 0.2496], ["O", 0.2383, 0.5775, 0.0535], ["Al", 0.7319, 0.9835, 0.6548], ["O", 0.2042, 0.5896, 0.5263], ["O", 0.9838, 0.4968, 0.1568], ["Al", 0.7732, 0.4844, 0.6315], ["O", 0.4467, 0.3564, 0.7674], ["O", 0.6132, 0.1745, 0.9468], ["Al", 0.9051, 0.0854, 0.5002], ["O", 0.2649, 0.7459, 0.8316], ["O", 0.0807, 0.4418, 0.6988], ["Al", 0.4858, 0.1899, 0.4344], ["O", 0.0451, 0.9067, 0.8458], ["O", 0.4279, 0.094, 0.3407], ["Al", 0.8937, 0.9492, 0.8888], ["Al", 0.701, 0.0647, 0.8923], ["O", 0.821, 0.3056, 0.049], ["Al", 0.7223, 0.5056, 0.876], ["Al", 0.1621, 0.0844, 0.6111], ["O", 0.3975, 0.944, 0.679], ["O", 0.3272, 0.5654, 0.7085], ["O", 0.6225, 0.5078, 0.6199], ["Zn", 0.5956, 0.3454, 0.3065], ["O", 0.1872, 0.0178, 0.0811], ["O", 0.85, 0.1063, 0.9077], ["O", 0.5795, 0.4654, 0.1568], ["O", 0.425, 0.5651, 0.4878], ["Al", 0.389, 0.8315, 0.791], ["O", 0.8014, 0.5275, 0.0028], ["O", 0.2433, 0.4502, 0.3507], ["O", 0.0902, 0.8146, 0.4239], ["O", 0.8304, 0.1073, 0.1906], ["O", 0.6192, 0.4956, 0.381], ["O", 0.5133, 0.8105, 0.8767], ["Zn", 0.2705, 0.3135, 0.2689], ["Al", 0.5216, 0.4518, 0.0199], ["O", 0.4546, 0.7395, 0.6622], ["O", 0.9404, 0.9385, 0.0369], ["Al", 0.2855, 0.0577, 0.3388], ["Al", 0.3677, 0.2576, 0.6798], ["Al", 0.1739, 0.1683, 0.0948], ["O", 0.6415, 0.6197, 0.8194], ["O", 0.809, 0.364, 0.5499], ["O", 0.3052, 0.9424, 0.8872], ["Al", 0.5188, 0.1879, 0.0662], ["Al", 0.8596, 0.9692, 0.1608], ["O", 0.997, 0.312, 0.8763], ["O", 0.4484, 0.1684, 0.5818], ["O", 0.8664, 0.9506, 0.7313], ["O", 0.151, 0.8027, 0.0503], ["O", 0.7496, 0.8842, 0.2057], ["Zn", 0.8666, 0.3337, 0.4037], ["O", 0.8293, 0.4628, 0.776], ["Zn", 0.9722, 0.6733, 0.5053], ["Zn", 0.5041, 0.5246, 0.7482], ["O", 0.4542, 0.5767, 0.966], ["Al", 0.3579, 0.4319, 0.4529], ["Al", 0.2532, 0.7033, 0.1225], ["O", 0.7987, 0.3393, 0.2562], ["O", 0.4329, 0.142, 0.7954], ["Al", 0.2947, 0.3295, 0.9823], ["O", 0.4237, 0.0736, 0.0481], ["O", 0.9553, 0.1928, 0.4042], ["Al", 0.7364, 0.7537, 0.1371], ["O", 0.2316, 0.4172, 0.8799], ["Al", 0.5691, 0.2809, 0.8272], ["Al", 0.7094, 0.2478, 0.5776], ["Al", 0.9221, 0.2229, 0.9739], ["O", 0.6494, 0.7271, 0.018], ["O", 0.3011, 0.3719, 0.5822], ["Al", 0.0158, 0.9194, 0.6871], ["O", 0.7034, 0.8092, 0.6992], ["O", 0.781, 0.1138, 0.5794], ["O", 0.9984, 0.9435, 0.24], ["O", 0.8427, 0.7246, 0.858], ["O", 0.9732, 0.7829, 0.6372], ["Zn", 0.3451, 0.9391, 0.1179]]}, "run_times": ["r²SCAN and HSE06 on the channel's crystal in our DFT code (8 atoms): 8 s on 16 vCPUs (Intel Xeon).", "melt and quench of the insulator on the channel with PET-MAD, 10 runs (300 atoms): 749 to 1,697 s each on 16 vCPUs (AMD EPYC, Intel Xeon).", "r²SCAN relaxation of the stack in our DFT code, 10 runs (396 atoms): 155 to 373 s each on 16 vCPUs (AMD EPYC, Intel Xeon).", "melt, quench and vibrations of the glass with PET-MAD, on its energy's gradient, 6 runs (132 atoms): 2,473 to 5,121 s each on 4 vCPUs (AMD EPYC, Intel Xeon).", "r²SCAN relaxation of the glass in our DFT code, 6 runs (132 atoms): 145 to 935 s each on 16 vCPUs (AMD EPYC, Intel Xeon).", "levels of the glass in our DFT code, once with HSE06 and twice with dielectric-dependent PBE0, 6 runs (132 atoms): 199 to 347 s each on 16 vCPUs (AMD EPYC, Intel Xeon)."]}